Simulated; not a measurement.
{"formula": "C24H18BrCo2KO8", "space_group": "P-1", "property": "spin–orbit splittings at the band edges", "method": {"name": "r²SCAN with spin–orbit coupling", "program": "dft", "known_error": "In our tests on 11 semiconductors with no atom heavier than tellurium, r²SCAN's split-off energies were typically 5% under the measured ones (in Carrier and Wei, arXiv:cond-mat/0403409), while its gaps are usually too narrow, and its spin splittings have had only one test against measurement (Sakano et al., arXiv:1205.3005)."}, "notes": ["The bands, and so the gap, were made self-consistent with spin–orbit coupling, with no atom moved.", "The crystal has an inversion, which with time reversal keeps every level twofold, so no band's spins are split.", "Coordinates of k are in the reciprocal axes of the conventional cell.", "The remaining notes are on the crystal's structure and ground state.", "The gap in r²SCAN+rVV10 is typically 20 to 30% too narrow, by our tests."], "values": {"r²SCAN_gap_without_the_coupling_eV": 2.13, "r²SCAN_gap_with_the_coupling_eV": 2.01, "valence_top_at": "zone-boundary point k = (0.5, 0, 0)", "conduction_bottom_at": "zone-boundary point k = (0.5, 0, 0)", "valence_split_off_energy_eV": 0.41, "valence_spin_splitting_meV": 0, "valence_spin_splitting_coefficient_α_eV_Å": 0, "conduction_spin_splitting_meV": 0, "conduction_spin_splitting_coefficient_α_eV_Å": 0}, "structure": {"cell": {"a": 5.896, "b": 7.876, "c": 12.57, "alpha": 77.85, "beta": 80.49, "gamma": 73.7}, "sites": [["K", "1a", 0, 0, 0], ["Co", "2i", 0.177, 0.2967, 0.2863], ["H", "2i", 0.0326, 0.9753, 0.7245], ["H", "2i", 0.0965, 0.6016, 0.8876], ["H", "2i", 0.1503, 0.6171, 0.3513], ["H", "2i", 0.1779, 0.7831, 0.5562], ["H", "2i", 0.2101, 0.2654, 0.5056], ["H", "2i", 0.2377, 0.4306, 0.7109], ["H", "2i", 0.409, 0.8884, 0.6221], ["H", "2i", 0.4561, 0.1884, 0.9264], ["H", "2i", 0.4716, 0.5219, 0.7822], ["C", "2i", 0.0029, 0.1594, 0.4109], ["C", "2i", 0.0142, 0.4442, 0.1549], ["C", "2i", 0.0608, 0.4642, 0.7539], ["C", "2i", 0.0795, 0.0623, 0.322], ["C", "2i", 0.1436, 0.562, 0.2804], ["C", "2i", 0.2075, 0.187, 0.4449], ["C", "2i", 0.2671, 0.4145, 0.1328], ["C", "2i", 0.3331, 0.0298, 0.301], ["C", "2i", 0.3458, 0.4869, 0.2109], ["C", "2i", 0.4105, 0.1075, 0.3769], ["C", "2i", 0.4293, 0.3159, 0.05], ["C", "2i", 0.508, 0.0552, 0.7896], ["O", "2i", 0.2922, 0.0655, 0.7985], ["O", "2i", 0.3232, 0.2566, 0.9884], ["O", "2i", 0.3547, 0.7036, 0.9564], ["O", "2i", 0.3866, 0.8897, 0.1482], ["Br", "1h", 0.5, 0.5, 0.5]], "relaxed_in": "r²SCAN+rVV10", "starting_structure": "a measured one from the Crystallography Open Database"}, "ground_state": {"method": "r²SCAN+rVV10", "program": "dft", "energy_above_hull_meV_per_atom": 212, "magnetic_order": "none"}, "notes_on_the_results": {"notes": ["Without the coupling, the valence edge at the zone-boundary point k = (0.5, 0, 0) has three levels within 112 meV. With it, the second pair of levels there lies 65 meV lower than the first, and the third 452 meV lower. That fits one threefold level which the crystal field has split, with a split-off energy of 412 meV, though the levels' orbitals weren't examined.", "Without the coupling, the conduction edge isn't a threefold level that lies clear of the other bands, so it gets no split-off energy."]}, "run_times": {"this_property": ["r²SCAN single point, 2 runs (54 atoms): 13 s (18 k-points) and 30 s (96 k-points) on 16 vCPUs (AMD EPYC).", "r²SCAN single point with band energies, 2 runs (54 atoms, 18 k-points): 18 s (bands at 24 k-points) and 37 s (bands at 109 k-points) on 16 vCPUs (AMD EPYC).", "r²SCAN+SOC single point with band energies (54 atoms, 18 k-points, with a search for the band edges over many further k-points): 37 s on 16 vCPUs (AMD EPYC).", "Together these used 36 vCPU-minutes."]}}